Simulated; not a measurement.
{"formula": "KBr", "space_group": "Fm-3m", "property": "the optical frequencies, with the atoms that move in each", "method": {"name": "lattice dynamics at Γ, starting from the crystal as relaxed in HSEsol", "program": "our DFT code", "run_in": "HSEsol", "as_run": ["Our DFT code calculated the vibrations at Γ by perturbation theory in HSEsol, for the relaxed crystal."], "in_general": "The harmonic frequencies at the zone centre of the primitive cell are calculated in the ground state's own method and magnetic order, for a metal or an insulator. They leave out the longitudinal shift, anharmonicity and the rest of the zone, so they can't show that a crystal is stable. Against 15 or more crystals' measurements, r²SCAN's and HSE06's highest frequency was typically 2 or 3% off, more if soft. Our DFT code gives the force constants, or VASP the forces on displaced atoms, from which our own scripts take them. The scripts impose the crystal's symmetry and the acoustic sum rule, and find the modes."}, "notes": ["Our DFT code calculated the vibrations at Γ by perturbation theory in HSEsol, for the relaxed crystal."], "structure": {"cell": {"a": 6.55}, "sites": [["K", "4a", 0, 0, 0], ["Br", "4b", 0.5, 0.5, 0.5]], "relaxed_in": "HSEsol", "starting_structure": "a measured one from the Crystallography Open Database"}, "values": {"lowest_optical_vibration_at_Γ_in_cm⁻¹": 114, "highest_vibration_at_Γ_without_the_longitudinal_shift_in_cm⁻¹": 114}, "notes_on_the_results": {"notes": ["Optical vibrations at Γ in cm⁻¹: 114 (×3). Its kinetic energy is 67% K and 33% Br. In a polar crystal these are the transverse frequencies.", "Each element's frequency in cm⁻¹, if one of its atoms moved in every primitive cell, all in step, with the other atoms held, as a root mean square over sites and directions: K 93 and Br 65. The root mean square of all the frequencies at Γ, with the three acoustic ones as zero, is 80 cm⁻¹."]}, "run_times": {"this_calculation": ["Our DFT code, HSEsol DFPT Γ-point phonons with their ground state (2 atoms, 5×5×5 k-mesh): 11 s on 16 vCPUs (Intel Xeon)."]}}